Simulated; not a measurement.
{"formula": "Co3Zn2Ge2", "space_group": "R-3m", "property": "magnetic moments under pressure", "method": {"name": "r²SCAN, from cells of slightly less and more volume with the shape and atoms relaxed, at 0 K", "program": "dft", "known_error": "In our tests of r²SCAN on three strongly magnetic metals, the net moment's fall with pressure was within 12% of the measured one in two of them, but three times too small in YFe₂, and in 29 crystals whose d ln m/d ln V was 1 or more, another meta-GGA found no magnetic order in half, and typically differed by a factor of two in the rest."}, "notes": ["The remaining notes are on the crystal's structure and ground state.", "r²SCAN puts the magnetic metals Cr, Fe and Co too low in energy beside many of their compounds, so one that has been made can seem unstable, most of all where that element is among its competing phases."], "caution": "The crystal's structure or ground state is in some doubt; see the notes after the results.", "values": {"log_moment_slope_with_log_volume": 13.4, "hydrostatic_bulk_modulus_GPa": 148}, "structure": {"cell": {"a": 3.974, "c": 19.402}, "sites": [["Co", "3a", 0, 0, 0], ["Co", "6c", 0, 0, 0.263], ["Zn", "6c", 0, 0, 0.1339], ["Ge", "6c", 0, 0, 0.3885]], "relaxed_in": "r²SCAN", "starting_structure": "a calculated one from the Alexandria database"}, "ground_state": {"method": "r²SCAN", "program": "dft", "energy_above_hull_meV_per_atom": 73, "magnetic_order": "antiferromagnetic", "kind_of_order_is_decided_in_this_method": false}, "notes_on_the_results": {"notes": ["With 2% less and more volume (steps of 0.02 in ln V), and the shape and atoms relaxed, in the same magnetic order, the pressure changes by +3.12 and −2.81 GPa, which is a bulk modulus of 148 GPa. Each 1% of volume changes a by 0.27% and c by 0.45%.", "The integral of the spin density's size, which is 0.18 μB per atom, changes by −29.41% when squeezed and by +24.38% when stretched, so d ln m/d ln V is 13.45.", "The remaining notes are on the crystal's structure and ground state.", "The magnetic order is undecided, since the lowest states are too close to rank with confidence. DFT often gives a metal weak moments that the real one lacks, so this one's may not be real."]}, "run_times": {"this_property": ["r²SCAN relaxation in a fixed cell, 11 runs (14 atoms, 600 k-points, spin-polarised): from 47 s (2 steps) to 76 s (3 steps) on 16 vCPUs (AMD EPYC), summing to 11 min."]}}